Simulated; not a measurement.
{"formula": "KIn3Cl6", "space_group": "P2_1/c", "property": "relaxed structure and formation energy", "method": {"name": "r²SCAN+rVV10", "program": "dft"}, "notes": ["A learned potential took the relaxation's first steps, and DFT finished it. No distortion of lower symmetry was looked for, except any that an order of spins or orbitals brings, so the crystal may be unstable against one.", "The hull is built from a list of measured and predicted phases of these elements, in the same method. Most of those were relaxed by a learned potential and then loosely by DFT, which in a few left the potential's cell as it was.", "A label such as In1 counts that element's sites, in the structure's order.", "The formation energy is relative to bcc K, fcc In and Cl₂ molecules.", "Our list of phases has no other structure of this formula, so none was compared.", "The gap of a halide in r²SCAN+rVV10 is typically 25 to 35% too narrow, by our tests."], "structure": {"cell": {"a": 6.806, "b": 8.222, "c": 11.889, "beta": 119.64}, "sites": [["K", "2a", 0, 0, 0], ["In", "2d", 0.5, 0, 0.5], ["In", "4e", 0.1974, 0.0796, 0.7375], ["Cl", "4e", 0.1551, 0.1545, 0.4726], ["Cl", "4e", 0.2779, 0.7399, 0.4279], ["Cl", "4e", 0.3979, 0.0653, 0.2689]], "relaxed_in": "r²SCAN+rVV10", "before_relaxation": {"source": "a calculated one from the Alexandria database", "space_group": "P2_1/c", "cell": {"a": 7.158, "b": 8.267, "c": 12.689, "beta": 122}, "sites": [["K", "2a", 0, 0, 0], ["In", "2d", 0.5, 0, 0.5], ["In", "4e", 0.2036, 0.0676, 0.7266], ["Cl", "4e", 0.1706, 0.1612, 0.4746], ["Cl", "4e", 0.2623, 0.7457, 0.4254], ["Cl", "4e", 0.3842, 0.0658, 0.2757]]}}, "values": {"formation_energy_eV_per_atom": -1.451, "energy_above_hull_meV_per_atom": 29, "cohesive_energy_eV_per_atom": 3.12, "band_gap_eV": 2.96, "gap_is_direct": false, "least_direct_gap_eV": 3.06, "density_g_per_cm3": 3.42, "volume_Å3_per_atom": 28.92, "magnetic_order": "none", "dimensions_of_bonding": 3, "is_polar": false, "nearest_neighbours_Å": {"In–Cl": 2.51, "K–Cl": 3.05}, "neighbours": {"K": "6 Cl (2 at 3.05, 2 at 3.10 and 2 at 3.13 Å) [KCl₆ octahedron, angles 75 to 105°]", "In1": "6 Cl (2 at 2.51 and 4 at 2.54 Å) [InCl₆ octahedron]", "In2": "6 Cl at 3.04 to 3.33 Å [1 more Cl at 3.67 Å]", "Cl1": "3 In (1 at 2.54, 1 at 3.08 and 1 at 3.13 Å) and 1 K at 3.10 Å", "Cl2": "3 In (1 at 2.51, 1 at 3.20 and 1 at 3.33 Å) and 1 K at 3.13 Å", "Cl3": "3 In (1 at 2.54, 1 at 3.04 and 1 at 3.17 Å) and 1 K at 3.05 Å"}, "lowest_mixture_of_other_formulas": [{"formula": "KInCl3", "space_group": "P-3", "share_of_atoms": 0.5, "formation_energy_eV_per_atom": -1.758, "structure_is_by_analogy": true}, {"formula": "In7Cl9", "space_group": "Pa-3", "share_of_atoms": 0.4, "formation_energy_eV_per_atom": -1.137, "structure_is_from": "the Materials Project"}, {"formula": "InCl3", "space_group": "C2/m", "share_of_atoms": 0.1, "formation_energy_eV_per_atom": -1.461, "structure_is_by_analogy": true}], "energy_above_that_mixture_meV_per_atom": 29}, "notes_on_the_results": {"notes": ["Through its 6 Cl, In1 shares edges with 4 In, and corners with 4 In (In–Cl–In 101 to 141°). Through its 6 Cl, In2 shares edges with 3 In, and corners with 6 In (In–Cl–In 100 to 141°). That count leaves out K.", "No moments survive from a start with parallel spins.", "The band gap is indirect, from a point near k = (0.33, 0, −0.08) to the zone-boundary point k = (0.5, 0.5, −0.5). The least direct gap lies at a point near k = (0.17, 0, 0.08). Here k is in the reciprocal axes of the conventional cell."], "on_the_method": {"known_error": "On compounds with a large volume per atom in our tests, it missed measured formation enthalpies by 0.06 eV per atom and volumes by 1.7% on average. Its competing phases and elements may have used any of our builds. Put on one zero, their energies agreed within 0.13 meV per atom in nine of ten, but about one magnetic run in fifty ended in another state."}}, "run_times": {"relaxation_and_ground_state": ["The learned potential PET-MAD, first guess at the structure, which DFT may not use (20 atoms): 14 s on 4 vCPUs (AMD EPYC).", "r²SCAN+rVV10 single point (20 atoms, 24 k-points, spin-polarised): 8 s on 16 vCPUs (AMD EPYC).", "r²SCAN+rVV10 relaxation, 2 runs (20 atoms): 15 s (24 k-points, 9 steps) and 15 s (72 k-points, 2 steps) on 16 vCPUs (AMD EPYC).", "r²SCAN+rVV10 single point with band energies, 2 runs (20 atoms, 24 k-points): 9 s (bands at 34 k-points) and 11 s (bands at 53 k-points) on 16 vCPUs (AMD EPYC).", "Together these used 16 vCPU-minutes."]}}